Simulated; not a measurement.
{"formula": "FrBi(SeO4)2", "space_group": "R-3", "property": "electric field gradients and quadrupole couplings", "method": {"name": "r²SCAN", "program": "dft", "known_error": "In our tests on 74 crystals, 83 quadrupole couplings of various elements lay typically 10% from the measured ones, and within 25% four times in five, though small ones can be far off."}, "notes": ["The gradients are for atoms at rest. Vzz is the tensor's principal value of largest size. A coupling is the size of eQVzz/h, for the isotope's tabulated quadrupole moment Q (Stone, IAEA, INDC(NDS)-0833, 2021, and for Bi arXiv:2503.19488). A site's number counts its element's sites in the structure's order. The gradients are calculated with harder PAW data than usual, which can change the gradients at elements other than Bi by about a tenth.", "Spin–orbit coupling is left out, which can move the gradients at and beside Bi. In our tests it moved some heavy elements' by next to nothing, and Bi's in Bi₂Se₃ by over half.", "The remaining notes are on the crystal's structure and ground state.", "Nearly all the compounds of Fr from which the hull is built are copies of like elements' compounds, so a missing competing phase is likelier than usual.", "With spin–orbit coupling a gap in r²SCAN is usually too narrow, so it needn't be nearer the real one than the gap without."], "values": {"sites": {"Fr": {"Vzz_1e21_V_per_m2": 16.1, "asymmetry": 0.0}, "Bi": {"Vzz_1e21_V_per_m2": -2.34, "asymmetry": 0.0, "Vzz_axis": "along c", "isotope": "209Bi", "quadrupole_coupling_size_MHz": 23.9, "highest_NQR_line_MHz": 3.98}, "Se": {"Vzz_1e21_V_per_m2": -6.14, "asymmetry": 0.0}, "O1": {"Vzz_1e21_V_per_m2": 17.7, "asymmetry": 0.0, "isotope": "17O", "quadrupole_coupling_size_MHz": 11.0, "highest_NQR_line_MHz": 3.29}, "O2": {"Vzz_1e21_V_per_m2": 16.9, "asymmetry": 0.21, "isotope": "17O", "quadrupole_coupling_size_MHz": 10.5, "highest_NQR_line_MHz": 3.12}}}, "structure": {"cell": {"a": 5.366, "c": 27.639}, "sites": [["Fr", "3a", 0, 0, 0], ["Bi", "3b", 0, 0, 0.5], ["Se", "6c", 0, 0, 0.2379], ["O", "6c", 0, 0, 0.2965], ["O", "18f", 0.0058, 0.2934, 0.2173]], "relaxed_in": "r²SCAN", "starting_structure": "a guess, made by putting other elements into another crystal's structure, with its cell estimated from like compounds, by learned potentials and a fit to DFT's volumes"}, "ground_state": {"method": "r²SCAN", "program": "dft", "energy_above_hull_meV_per_atom": 0, "magnetic_order": "none"}, "notes_on_the_results": {"notes": ["By Löwdin's projections, Bi's p orbital along the axis of Vzz holds 0.46 electrons, and the two across it 0.45 each on average. These counts move charge from anions to cations, so they compare only between sites with like neighbours, and to about 0.03 electron. In our tests an imbalance of under 0.2 electron followed the gradient poorly.", "The remaining notes are on the crystal's structure and ground state.", "Without spin–orbit coupling, a wide gap in r²SCAN of an oxide of Bi is typically within about 10% of the measured edge of absorption."]}, "run_times": {"this_property": ["r²SCAN single point with electric field gradients (12 atoms, 196 k-points, 800 eV cutoff): 54 s on 4 vCPUs (Intel Xeon).", "r²SCAN single point (12 atoms, 196 k-points): 34 s on 4 vCPUs (Intel Xeon).", "Together these used 5.9 vCPU-minutes."]}}